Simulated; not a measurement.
{"property": "capture of carriers at a defect's level", "host": "silicon", "formula": "Si", "space_group": "Fd-3m", "defect": "Au on a site of Si next to an interstitial H", "symbol": "Au_Si–H_i", "level": "(+1/0)", "series": ["Capture at the levels of Au_Si–H_i in silicon", "Capture at the (+1/0) level of Au_Si in silicon, alone and with a neighbouring defect", "Capture at the (+1/0) level of H_i in silicon, alone and with a neighbouring defect"], "method": "Every value is calculated by DFT, and not measured, in our plane-wave PAW DFT code. Each is under its method's name: the screened hybrid HSE06; DD-r²SCAN, which is r²SCAN with a share of 1/ε∞ = 0.089 of unscreened exact exchange; the middle-range hybrid HISS; or plain r²SCAN, whose gap is too narrow. The cell has 216 sites, on r²SCAN's lattice, with a shifted 2×2×2 k-mesh and smooth cutoffs centred on 480 eV (HSE06 and HISS) and 510 eV (DD-r²SCAN and r²SCAN). Each charge's start came from a search of many sites, shapes and spins in r²SCAN and HSE06, on an earlier build. HSE06 relaxed those starts. To find two states that a downhill path joins, one charge's structure is then given the other charge and relaxed. Each method relaxed both states at those spins, and followed each along the line through the minima, with closed shells kept unpolarised. Lower electronic states were searched for at both minima's structures, and not at the other points. The points take a looser SCF tolerance than the default, which moved a test's energy by under 0.2 meV. Where the carrier leaves its orbital on the defect, the difference of the two curves is extended as a straight line. Levels have Kumagai and Oba's correction (Phys. Rev. B 89, 195205), and count from that method's own band edges. Cross-sections follow Alkauskas, Yan and Van de Walle (Phys. Rev. B 90, 075202), on each method's anharmonic curves. All take HSE06's electron–phonon coupling with the bands within 26 meV of the edge, uncorrected for the cell's charge, and a point charge's Sommerfeld factor at HSE06's harmonic mean mass. That analysis is by our own code. There is no spin–orbit coupling, dispersion term, vibrational entropy or narrowing of the gap by vibrations.", "lab_check": {"result": "This kind missed most of the marks that were set before it was compared with measurements. Only its levels passed. The figures are HSE06's, mostly for Si, Ge and GaN, and no gate oxide or silicon nitride was checked.", "levels": "Passed in HSE06 and DD-r²SCAN, and missed in the other two. 55 of 57 were found, and missed by 0.13 eV on average (10% of the gap), and by up to 0.67. DD-r²SCAN's missed by 0.13, HISS's by 0.18 and r²SCAN's by 0.28. Differences within a host missed by 0.14 eV, which is 90% of their mean size, though those over 0.2 eV had the right sign in 93% of pairs. The only three in oxides (Ga₂O₃ and ZnO) were all about 0.4 eV too shallow (34 to 71% of their depth). HSE06's gaps of GaN and AlN are 8% too narrow, and the other hybrids' 5 to 16% too wide. Oxides' gaps may be further off.", "relaxation_energies": "Missed. 20 were too large by 0.17 eV on average (53% of the measured mean), as an offset and not a factor, and the other hybrids' were larger still. In GaN about 0.07 eV of that comes from how the measured ones are defined. Changes within a host were good to 28%, and those over 0.1 eV had the right sign in 96% of pairs. Ten phonon energies were 37% too low, largely as they leave out the ions beyond the cell.", "light": "Missed. All 16 energies were too low, by 0.45 eV on average (17%; DD-r²SCAN's missed by 12% and HISS's by 11%) and by up to 1.3 in ZnO, though changes over 0.2 eV within a host all had the right sign. Ten widths in GaN were within 11% on average, but their order was unreliable.", "cross_sections": "Missed badly. 30 of 44 got a value. The 16 that release under three times their relaxation energy were off by a median factor of 10, and by up to 10⁵. The other 14 were off by a median factor of about 6,000, and by up to 10¹⁰ or more, nearly all too low, as were all 7 at attractive centres.", "barriers": "Missed. The cross-sections' own had a value for only 11, which missed by 0.02 eV on average, or as much as their size. Of the 16 classical barriers on the curves, 8 were under 0.1 eV, and the rest were 0.12 to 2.3 eV. So a high barrier or a small cross-section here doesn't show that the real capture is slow."}, "known_error": "A random sample, of 69 levels of 25 defects, was repeated in HSE06 in a cell about twice as large, at one k-point. In gaps over 2 eV the levels moved by 0.3% of the gap on average, the relaxation energies by 1.5% of their mean and the barriers by 5% of theirs. In narrower gaps those were 1.3%, 7% and 27%, the last mostly in a few cases. Cross-sections typically moved under twofold, but at worst by over 10⁵ (in Ge). By the later, fuller set of those repeats, about one in nine distances between the minima, and one in seven Huang–Rhys factors, moved by 10% or more. Searching 26 crossings in all coordinates changed their barriers by about 20% of their mean, and lowered 5 by over 0.1 eV. In a small cell, VASP's HSE06 repeated 172 sums of the two relaxation energies to 0.3% of their mean in the wider gaps, and to 0.5% in the narrower. In one more it ended in another electronic state, and was 55% higher. A barrier that rests on an extended curve is rough. Searching 61 defects again, with three times the random moves, found a lower state at 7 of their 183 stable charges (4%).", "definitions": "Q is the mass-weighted distance along the straight line from the higher charge's minimum (x = 0) to the lower's (x = 1). A charge's relaxation energy is its energy at the other's structure above its own minimum. Its phonon energy is from the cell's curvature along Q about that minimum, and its Huang–Rhys factor counts the phonons in its relaxation. A barrier on the curves is the least classical energy at which the two states meet, with the carrier at its band's edge. Tunnelling or a crossing off the line can make a real activation energy far lower, and a repulsive centre's field adds to it. Marcus's is (released − λ)²/4λ, for the mean relaxation energy λ, where the two are within twofold. A capture is inverted if it releases more than the final charge's relaxation energy. Light's energies are vertical ones, between the level and that band's edge. They're given where they lie in the gap and both charges keep the carrier on the defect, and don't show that it glows. A width is at half height, for a Gaussian. It takes one vibration along the line for all those in the cell, and so is narrower than they would give wherever soft and stiff ones both take part. A cross-section is for direct capture by many phonons alone, into one final structure, and is the coefficient over √(3kT/m), with the density-of-states mass. It leaves out capture through excited or hydrogen-like states, other vibrations, Auger capture and light, so a real one can be far larger. The carrier is taken to be in its band, though many oxides trap holes by themselves. A host's atom between the sites, with an empty site beside it, has sometimes just swung aside by about 1 Å, with its bonds whole. A small v is a vacancy.", "notes_with_values_in_HSE06_unless_they_name_another_method": ["Some of these results are doubtful; see the notes after them."], "band_gap_eV": {"HSE06": 1.14, "DD-r²SCAN": 1.15, "HISS": 1.42, "r²SCAN": 0.77}, "level_above_valence_band_eV": {"HSE06": 0.23, "DD-r²SCAN": 0.2, "HISS": 0.3, "r²SCAN": 0.09}, "distance_between_the_minima_u½Å": {"HSE06": 1.32, "DD-r²SCAN": 1.24, "HISS": 1.34, "r²SCAN": 1.09}, "longest_move_of_an_atom_Å": {"HSE06": 0.08, "DD-r²SCAN": 0.07, "HISS": 0.08, "r²SCAN": 0.06}, "states": [{"charge": 1, "net_spin_μB": 1, "structure_in_HSE06": "One Au lies on a 4-fold site of Si, with 1 H at 1.74 Å and 4 Si at 2.37 to 2.60 Å. One H lies between the sites, with 1 Si at 1.66 Å and 1 Au at 1.74 Å. Those two atoms are 1.74 Å apart.", "relaxation_energy_eV": {"HSE06": 0.09, "DD-r²SCAN": 0.08, "HISS": 0.11, "r²SCAN": 0.04}, "phonon_energy_meV": {"HSE06": 21, "DD-r²SCAN": 21, "HISS": 23, "r²SCAN": 20}, "Huang_Rhys_factor": {"HSE06": 4.2, "DD-r²SCAN": 3.6, "HISS": 4.7, "r²SCAN": 2.1}}, {"charge": 0, "net_spin_μB": 2, "structure_in_HSE06": "One Au lies on a 4-fold site of Si, with 1 H at 1.71 Å and 4 Si at 2.36 to 2.55 Å. One H lies between the sites, with 1 Si at 1.70 Å and 1 Au at 1.71 Å. Those two atoms are 1.71 Å apart.", "relaxation_energy_eV": {"HSE06": 0.1, "DD-r²SCAN": 0.08, "HISS": 0.11, "r²SCAN": 0.06}, "phonon_energy_meV": {"HSE06": 21, "DD-r²SCAN": 21, "HISS": 23, "r²SCAN": 21}, "Huang_Rhys_factor": {"HSE06": 4.5, "DD-r²SCAN": 4.0, "HISS": 4.9, "r²SCAN": 3.0}}], "electron_capture": {"reaction": "Au_Si–H_i(+1) + e⁻ → Au_Si–H_i(0)", "centre": "attractive", "energy_released_eV": {"HSE06": 0.92, "DD-r²SCAN": 0.95, "HISS": 1.12, "r²SCAN": 0.69}, "barrier_rests_on_an_extended_curve_in": "DD-r²SCAN and r²SCAN", "barrier_on_the_curves_eV": {"HSE06": "over 2.5", "DD-r²SCAN": "over 2.5", "HISS": "over 2.5", "r²SCAN": 1.72}, "Marcus's_barrier_eV": {"HSE06": 1.84, "DD-r²SCAN": 2.37, "HISS": 2.36, "r²SCAN": 1.92}, "emitted_light_eV": {"HSE06": 0.82, "DD-r²SCAN": 0.87, "HISS": 1.01, "r²SCAN": 0.63}, "its_width_at_0_K_eV": {"HSE06": 0.11, "DD-r²SCAN": 0.1, "HISS": 0.12, "r²SCAN": 0.09}, "absorbed_light_that_frees_the_carrier_eV": {"HSE06": 1.0, "DD-r²SCAN": 1.03, "HISS": 1.23, "r²SCAN": 0.73}, "doubts_on_the_cross_section": "In HSE06 the capture releases over three times its relaxation energy, where one vibration gives far too little, and other routes usually take over. An attractive centre often captures much faster through its hydrogen-like states.", "direct_multiphonon_cross_section_at_300_K_cm²": {"HSE06": "under 1e-24", "DD-r²SCAN": "under 1e-24", "HISS": "under 1e-24", "r²SCAN": "under 1e-24"}, "in_HSE06": {"coupling_eV_per_u½Å": 0.0056, "coupling_taken_at": "Au_Si–H_i(0)", "Sommerfeld_factor_at_300_K": 7.4}}, "hole_capture": {"reaction": "Au_Si–H_i(0) + h⁺ → Au_Si–H_i(+1)", "centre": "neutral", "energy_released_eV": {"HSE06": 0.23, "DD-r²SCAN": 0.2, "HISS": 0.3, "r²SCAN": 0.09}, "barrier_rests_on_an_extended_curve_in": "HSE06, DD-r²SCAN, HISS and r²SCAN", "barrier_on_the_curves_eV": {"HSE06": 0.06, "DD-r²SCAN": 0.06, "HISS": 0.09, "r²SCAN": 0.01}, "Marcus's_barrier_eV": {"HSE06": 0.05, "DD-r²SCAN": 0.04, "HISS": 0.08, "r²SCAN": 0.0}, "emitted_light_eV": {"HSE06": 0.14, "DD-r²SCAN": 0.12, "HISS": 0.19}, "its_width_at_0_K_eV": {"HSE06": 0.1, "DD-r²SCAN": 0.09, "HISS": 0.11}, "absorbed_light_that_frees_the_carrier_eV": {"HSE06": 0.32, "DD-r²SCAN": 0.28, "HISS": 0.41, "r²SCAN": 0.15}, "direct_multiphonon_cross_section_at_300_K_cm²": {"HSE06": 8.8e-15, "DD-r²SCAN": 9.5e-15, "HISS": 3.2e-15, "r²SCAN": 2.6e-14}, "its_range_among_the_hybrids_in_decades": 0.5, "in_HSE06": {"coupling_eV_per_u½Å": 0.028, "coupling_taken_at": "Au_Si–H_i(+1)", "Sommerfeld_factor_at_300_K": 1.0, "coefficient_at_300_K_cm³_per_s": 1.4e-07, "cross_section_cm²": {"150 K": 5.1e-15, "450 K": 1.1e-14}, "its_activation_energy_near_300_K_eV": 0.02}}, "agreement_between_methods": {"the_level_lies": {"in the gap's lower half": "HSE06, DD-r²SCAN, HISS and r²SCAN"}, "the_lower_barrier_on_the_curves_is": {"the hole's": "HSE06, DD-r²SCAN, HISS and r²SCAN"}, "the_electron's_capture_is": {"inverted": "HSE06, DD-r²SCAN, HISS and r²SCAN"}, "the_hole's_capture_is": {"inverted": "HSE06, DD-r²SCAN, HISS and r²SCAN"}, "range_of_λ_among_the_hybrids_as_percent_of_its_mean": 31}, "atoms_in_HSE06": {"orbital_that_takes_the_carrier": "By Löwdin's projections at x = 0.5 and one k-point, which can make like atoms differ, it has 11% on Si2 (mostly p), 11% on Si5 (mostly p), 11% on Si4 (mostly p), 10% on Si1 (mostly p) and 10% on Au1 (mostly d), and 12% on the half of the atoms that is furthest from the defect.", "bonds_and_near_distances_that_change_most_Å_from_+1_to_0": ["Si1–Au1 2.603 → 2.547", "Si1–H1 1.659 → 1.698", "Au1–H1 1.737 → 1.709", "Si7–Si2 2.373 → 2.353", "Si8–Si2 2.373 → 2.353", "Si6–Si5 2.370 → 2.352"], "columns": "atom | place at x = 0, in Å from the defect's middle | move to x = 1, in Å | moments at x = 0 and 1, in μB", "nearest_atoms": ["H1 | 0.14 -0.61 0.61 | 0.03 0.02 -0.02 | 0.01 0.01", "Au1 | -0.14 0.61 -0.61 | 0.00 -0.01 0.01 | 0.18 0.37", "Si1 | -1.43 -0.99 0.99 | -0.02 0.05 -0.05 | 0.02 0.10", "Si2 | -1.32 2.06 -2.06 | -0.06 -0.04 0.04 | 0.02 0.10", "Si3 | -0.03 -2.30 2.30 | -0.02 0.04 -0.04 | 0.00 0.00", "Si4 | 1.33 2.06 0.81 | 0.05 -0.05 -0.03 | 0.16 0.24", "Si5 | 1.33 -0.81 -2.06 | 0.05 0.03 0.05 | 0.16 0.24", "Si6 | 2.64 -2.11 -0.58 | 0.03 -0.01 -0.01 | 0.01 0.04", "Si7 | -2.71 3.32 -0.60 | -0.03 0.01 -0.02 | 0.02 0.04", "Si8 | -2.71 0.60 -3.32 | -0.03 0.02 -0.01 | 0.02 0.04"]}, "curves_in_HSE06": {"columns": "x | Q in u½Å | the cell's energy in eV above its own minimum, of Au_Si–H_i(+1) | of Au_Si–H_i(0). Brackets mark a point that the curve leaves out, as one charge's electrons are changing their state there or before it, and a dash one that wasn't obtained.", "points": ["-5.07 | -6.72 | 2.597 | 3.483", "-3.74 | -4.96 | 1.402 | 2.146", "-2.48 | -3.28 | 0.607 | 1.161", "-1.23 | -1.63 | 0.147 | 0.478", "0.00 | 0.00 | 0.000 | 0.096", "0.25 | 0.33 | 0.006 | 0.054", "0.50 | 0.66 | 0.023 | 0.024", "0.75 | 0.99 | 0.050 | 0.006", "1.00 | 1.32 | 0.089 | 0.000", "2.21 | 2.93 | (0.250) | 0.138", "3.54 | 4.69 | – | 0.587", "4.98 | 6.60 | – | 1.363", "6.67 | 8.84 | – | 2.638"]}, "host_crystal": {"primitive_cell_Å": ["0.0000 2.7221 -2.7221", "-2.7221 -2.7221 0.0000", "0.0000 2.7221 2.7221"], "supercell_matrix": [[-3, -6, -3], [-3, 0, 3], [-3, 0, -3]], "nearest_image_Å": 16.3, "means_over_directions_in_HSE06": {"optical_permittivity": 11.22, "static_permittivity": 11.2}, "masses_of_one_band_and_valley_in_HSE06": {"electron": {"density_of_states": 0.32, "harmonic_mean": 0.26}, "hole": {"density_of_states": 0.57, "harmonic_mean": 0.22}}}, "notes_on_the_results": {"notes_with_values_in_HSE06_unless_they_name_another_method": ["Au_Si–H_i(0) has parallel spins that are shared among several atoms, which a hybrid's single determinant may favour too much.", "In the search for starts Au_Si–H_i(0) had another spin within 0.1 eV, so its spin is undecided.", "In r²SCAN the carrier changes its orbital on the defect between the minima. The curves keep to one orbital, so barriers beyond that change are less sure."]}, "run_times": ["HSE06 relaxation and search for lower electronic states in our DFT code, 3 runs (217 atoms): 61 to 89 s each on one H200.", "HSE06 in our DFT code: both charges' relaxations, the points of both curves, and the searches for lower electronic states (217 atoms): 582 s on one H200.", "HSE06 relaxation of the perfect supercell, and band edges in the primitive cell, in our DFT code (216 atoms): 28 s on one H200.", "HSE06 electron–phonon couplings with the band edges in our DFT code (217 atoms): 665 s on one H200.", "DD-r²SCAN in our DFT code: both charges' relaxations, the points of both curves, and the searches for lower electronic states (217 atoms): 819 s on one H200.", "DD-r²SCAN relaxation of the perfect supercell, and band edges in the primitive cell, in our DFT code (216 atoms): 21 s on one H200.", "HISS in our DFT code: both charges' relaxations, the points of both curves, and the searches for lower electronic states (217 atoms): 679 s on one H100.", "HISS relaxation of the perfect supercell, and band edges in the primitive cell, in our DFT code (216 atoms): 29 s on one H200.", "r²SCAN in our DFT code: both charges' relaxations, the points of both curves, and the searches for lower electronic states (217 atoms): 2,865 s on 32 vCPUs (AMD EPYC).", "r²SCAN relaxation of the perfect supercell, and band edges in the primitive cell, in our DFT code (216 atoms): 48 s on 32 vCPUs (AMD EPYC)."]}